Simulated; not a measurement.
{"formula": "La2WO6", "space_group": "Pmn2_1", "property": "point defect", "of": {"defect": "Ni on W's site", "site_is_one_of": [["W", "2a", 0, 0.2492, 0.5205], ["W", "4b", 0.1682, 0.7299, 0.989]]}, "method": {"name": "HSE06 supercell at one k-point, with the atoms held where r²SCAN left them after a search in PBEsol, and corrected for its size", "program": "VASP 6.6.1, with our DFT code for the band gap and the permittivities, and pydefect 0.10.1 for the correction", "known_error": "Twelve levels of V to Ni in five semiconductors, none an oxide or halide, lay 0.2 eV too near the valence band on average and up to 0.75."}, "notes": ["Charges from +2 to −4 were calculated, in a supercell of 108 atoms whose images lie 10.5 Å apart. There, at one mean-value k-point, away from Γ, VASP relaxed 33 defect structures with PBEsol, and then, with r²SCAN, the best at each charge that the defect held. A relaxation stops, often at its first step in the second functional, once it is predicted to gain under 4 meV more in the first or 8 meV in the second, and that gain is counted. One that runs out of steps may have up to 50 meV left. The size correction (after Kumagai and Oba) uses a static permittivity of 18 to 25 by axis.", "Only the nearest neighbours are listed, so longer bonds may be left out.", "In such a compound of W, HSE06's gap may be too wide as well as too narrow, and the levels' depths err with it.", "The remaining notes are on the crystal's structure and ground state.", "A real form can lie above another if it is made at high pressure or temperature. DFT can also misrank two forms, as r²SCAN puts rutile above anatase, and hcp Co above bcc.", "In a wide-gap oxide of Ti, V, Nb, Ta, Mo or W, the gap in r²SCAN is typically 0 to 15% below the measured edge of absorption, by our tests."], "caution": "Some of these results are doubtful; see the notes after them.", "structure": {"cell": {"a": 16.578, "b": 8.89, "c": 5.529}, "sites": [["La", "2a", 0, 0.0371, 0], ["La", "2a", 0, 0.7106, 0.4158], ["La", "4b", 0.1598, 0.0059, 0.5065], ["La", "4b", 0.1811, 0.3411, 0.0371], ["W", "2a", 0, 0.2492, 0.5205], ["W", "4b", 0.1682, 0.7299, 0.989], ["O", "2a", 0, 0.0077, 0.5414], ["O", "2a", 0, 0.4482, 0.5373], ["O", "4b", 0.0794, 0.2117, 0.2743], ["O", "4b", 0.0837, 0.2139, 0.7565], ["O", "4b", 0.0957, 0.874, 0.17], ["O", "4b", 0.0996, 0.7709, 0.7283], ["O", "4b", 0.1108, 0.5828, 0.1494], ["O", "4b", 0.2296, 0.572, 0.8593], ["O", "4b", 0.2416, 0.798, 0.231], ["O", "4b", 0.2449, 0.8608, 0.7701]], "relaxed_in": "r²SCAN", "starting_structure": "a measured one from the Crystallography Open Database"}, "values": {"host_band_gap_eV": 4.34, "stable_charges": null, "transition_levels": [{"charges": "+2/+1", "above_valence_band_eV": 1.12, "below_conduction_band_eV": 3.22}, {"charges": "+1/-1", "above_valence_band_eV": null, "below_conduction_band_eV": null}, {"charges": "-1/-3", "above_valence_band_eV": null, "below_conduction_band_eV": null}, {"charges": "-3/-4", "above_valence_band_eV": 2.83, "below_conduction_band_eV": 1.51}]}, "ground_state": {"method": "r²SCAN", "program": "our DFT code", "energy_above_hull_meV_per_atom": 7, "magnetic_order": "none"}, "notes_on_the_results": {"notes": ["VASP then ran HSE06 on seven of the defect's structures and on the perfect cell, with the atoms held. Those are the states that were stable in r²SCAN or might become so, and the hybrid hasn't tested any other charge. The valence-band top is the perfect cell's highest level, moved by r²SCAN's step from its k-point to the true top, and the gap of 4.3 eV is HSE06's by our DFT code. These values leave out spin–orbit coupling, which narrows the ground state's gap by 0.04 eV.", "At a charge of 0 and −2 it was run only without spin, between two states that have spin. So a lower state there may have been missed, and the level that skips it isn't settled.", "As the Fermi level rises through the gap, the defect's charge seems to go from +2 to +1, then −1, then −3, then −4. (+2/+1) lies 1.12 eV above the valence-band top and 3.22 eV below the conduction-band bottom. (+1/−1) isn't settled, and came out 1.41 eV above the valence-band top and 2.93 eV below the conduction-band bottom. It takes more than one electron at once (negative U), and there the charge 0 lies 0.29 eV higher. (−1/−3) isn't settled, and came out 2.23 eV above the valence-band top and 2.10 eV below the conduction-band bottom. It takes more than one electron at once (negative U), and there the charge −2 lies 0.13 eV higher. (−3/−4) lies 2.83 eV above the valence-band top and 1.51 eV below the conduction-band bottom.", "Counting from the valence-band top, the study from r²SCAN's energies, in the same gap, has (+2/+1) at 1.20 eV; (+1/0) at 1.43 eV; (0/−2) at 1.62 eV; (−2/−3) at 2.68 eV; (−3/−4) at 3.23 eV.", "At a charge of −4, with two unpaired electrons and 87% of the atoms' spin on one Ni, it has 4 O at 1.96 to 2.03 Å, where W had 6 O at 1.84 to 2.11 Å (of which 2 O are now 2.76 to 2.79 Å away), and lies 0.4 Å off the site. At a charge of −3, with one unpaired electron and 84% of the atoms' spin on one Ni, it has 4 O at 1.81 to 1.88 Å, where W had 6 O at 1.84 to 2.11 Å (of which 2 O are now 2.93 to 3.03 Å away), and lies 0.6 Å off the site. At a charge of −1, with one unpaired electron and 80% of the atoms' spin on one Ni, it has 5 O at 1.86 to 1.93 Å, where W had 6 O at 1.84 to 2.11 Å (of which 1 O is now 2.82 Å away), and lies 0.7 Å off the site, and one O atom has moved 1.3 Å off its site. At a charge of +1, with three unpaired electrons and 84% of the atoms' spin on one Ni and three O, it has 5 O at 1.81 to 1.95 Å, where W had 6 O at 1.84 to 2.11 Å (of which 1 O is now 2.82 Å away), and lies 0.7 Å off the site, and one O atom has moved 1.4 Å off its site. At a charge of +2, it has 4 O at 1.76 to 1.84 Å, where W had 6 O at 1.84 to 2.11 Å (of which 2 O are now 2.42 to 2.67 Å away), and lies 0.7 Å off the site, and one O atom has moved 1.6 Å off its site.", "At a charge of +2, HSE06 leaves a force of 1.4 eV/Å, net of any in the perfect cell, on an atom, so that state might gain up to some tenths of an eV by relaxing.", "It didn't settle on every site, so a lower one may have been missed. Where Ni has a partly filled d or f shell, its levels are less sure, since its structures and spins are r²SCAN's, and a hybrid too can misplace such a shell.", "The remaining notes are on the crystal's structure and ground state.", "The crystal lies 7 meV per atom above another structure of this formula, one from the Materials Project in space group P2_12_12_1."]}, "run_times": {"this_property": ["Our DFT code, r²SCAN single point (54 atoms, 12 k-points): 43 s on 4 vCPUs (AMD EPYC).", "Our DFT code, HSE06 single point with band energies (54 atoms, 8 k-points, bands at 2 k-points): 6.3 min on 32 vCPUs (AMD EPYC).", "Our DFT code, r²SCAN single point with band energies (54 atoms, 30 k-points, bands at 4 k-points): 30 s on 16 vCPUs (AMD EPYC).", "Our DFT code, r²SCAN DFPT Γ-point phonons, permittivity and Born charges with their ground state (54 atoms, 12 k-points, further k-points of its own for the field's response): 8.0 min on 16 vCPUs (AMD EPYC).", "pydefect, finite-size charge corrections, 44 runs: 2 to 4 s each on 4 vCPUs, summing to 1.9 min.", "Its runs, timed or not, include those on the perfect crystal, and the semilocal search for the defect's structures."]}}